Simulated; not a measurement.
{"formula": "YScAu6", "space_group": "C2/m", "property": "Bader charges", "method": {"name": "r²SCAN, with Bader's analysis of the density", "program": "our DFT code", "known_error": "In our tests on over 100 crystals, our DFT code's and VASP's mean charges of an element differed by 0.01 e in the median, and by about 0.3 e at most, in perchlorates, where our DFT code's match a calculation with all the electrons."}, "notes": ["Sites are numbered by element in the order of the structure's list, and are given only where an element's atoms differ by 0.05 e or more.", "A Bader charge is not an oxidation state: in a salt it's usually smaller, and in an alloy it also counts how the atoms share the space.", "Our own script averages the atoms' charges, and gives any maximum of the density on a bond between two like atoms of a non-metal or metalloid to those atoms.", "Electrons between the atoms, as in an electride, count as an atom's unless the density has a maximum there.", "The values leave out spin–orbit coupling."], "caution": "The crystal's structure or ground state is in some doubt; see the notes after the results.", "structure": {"cell": {"a": 9.077, "b": 4.359, "c": 8.706, "beta": 118.35}, "sites": [["Y", "2a", 0, 0, 0], ["Sc", "2c", 0, 0, 0.5], ["Au", "4i", 0.2467, 0, 0.8607], ["Au", "4i", 0.2524, 0, 0.3844], ["Au", "4i", 0.4935, 0, 0.2522]], "relaxed_in": "r²SCAN", "starting_structure": "a calculated one from the Alexandria database"}, "values": {"mean_charges_e": {"Y": 1.85, "Sc": 1.73, "Au": -0.6}, "charges_of_unlike_sites_e": {"Au1": -0.68, "Au2": -0.61, "Au3": -0.5}, "mean_basin_volumes_Å3": {"Y": 13.7, "Sc": 10.4, "Au": 21.2}}, "ground_state": {"method": "r²SCAN", "program": "our DFT code", "energy_above_hull_meV_per_atom": 58, "magnetic_order": "none"}, "notes_on_the_results": {"notes": ["The remaining notes are on the crystal's structure and ground state.", "Another structure of this formula, one from OQMD in space group Pmm2, lies 45 meV per atom below the crystal."]}, "run_times": {"this_property": ["Our DFT code, r²SCAN single point with Bader charges (8 atoms, 576 k-points): 15 s on 16 vCPUs (AMD EPYC)."]}}